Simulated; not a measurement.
{"formula": "C12H12B2F4N4O", "space_group": "P2_1", "property": "spin–orbit splittings at the band edges", "method": {"name": "r²SCAN with spin–orbit coupling", "program": "dft", "known_error": "In our tests on 11 semiconductors with no atom heavier than tellurium, r²SCAN's split-off energies were typically 5% under the measured ones (in Carrier and Wei, arXiv:cond-mat/0403409), while its gaps are usually too narrow, and its spin splittings have had only one test against measurement (Sakano et al., arXiv:1205.3005)."}, "notes": ["The bands, and so the gap, were made self-consistent with spin–orbit coupling, with no atom moved.", "Coordinates of k are in the reciprocal axes of the conventional cell.", "The remaining notes are on the crystal's structure and ground state.", "In a crystal of molecules, the gap in r²SCAN+rVV10 was typically 35 to 45% narrower than by G₀W₀ in our tests."], "structure": {"cell": {"a": 10.069, "b": 4.716, "c": 14.753, "beta": 110.46}, "sites": [["C", "2a", 0.005, 0, 0.2714], ["C", "2a", 0.0349, 0.252, 0.1225], ["C", "2a", 0.0509, 0.6751, 0.4209], ["C", "2a", 0.0793, 0.0696, 0.21], ["C", "2a", 0.0861, 0.8091, 0.3409], ["C", "2a", 0.2116, 0.7695, 0.3209], ["C", "2a", 0.2715, 0.2914, 0.9317], ["C", "2a", 0.2792, 0.1476, 0.8507], ["C", "2a", 0.3322, 0.6156, 0.3703], ["C", "2a", 0.3711, 0.5076, 0.9526], ["C", "2a", 0.3854, 0.2767, 0.8248], ["C", "2a", 0.4314, 0.1878, 0.7485], ["H", "2a", 0.0634, 0.1766, 0.5949], ["H", "2a", 0.0753, 0.8151, 0.896], ["H", "2a", 0.0445, 0.1372, 0.0606], ["H", "2a", 0.0991, 0.5771, 0.7356], ["H", "2a", 0.0882, 0.4561, 0.4328], ["H", "2a", 0.101, 0.4418, 0.1328], ["H", "2a", 0.1012, 0.7894, 0.4888], ["H", "2a", 0.202, 0.2477, 0.9714], ["H", "2a", 0.2168, 0.9699, 0.8133], ["H", "2a", 0.3404, 0.4922, 0.434], ["H", "2a", 0.3943, 0.67, 0.0071], ["H", "2a", 0.4838, 0.1317, 0.1143], ["B", "2a", 0.3177, 0.9284, 0.1942], ["B", "2a", 0.4098, 0.9589, 0.6061], ["O", "2a", 0.3492, 0.0162, 0.6839], ["N", "2a", 0.2051, 0.9312, 0.2407], ["N", "2a", 0.4396, 0.4961, 0.8885], ["N", "2a", 0.445, 0.6122, 0.3452], ["N", "2a", 0.4472, 0.754, 0.2635], ["F", "2a", 0.2697, 0.8007, 0.1032], ["F", "2a", 0.329, 0.0881, 0.5211], ["F", "2a", 0.3633, 0.2037, 0.1838], ["F", "2a", 0.4249, 0.6744, 0.5937]], "relaxed_in": "r²SCAN+rVV10", "starting_structure": "a measured one from the Crystallography Open Database"}, "values": {"r²SCAN_gap_without_the_coupling_eV": 2.25, "r²SCAN_gap_with_the_coupling_eV": 2.25, "valence_top_at": "near k = (0, 0.46, 0)", "conduction_bottom_at": "zone-boundary point k = (0.5, 0, 0)", "valence_spin_splitting_meV": 0, "conduction_spin_splitting_meV": 0, "conduction_spin_splitting_coefficient_α_eV_Å": "under 0.05"}, "ground_state": {"method": "r²SCAN+rVV10", "program": "dft", "energy_above_hull_meV_per_atom": 214, "magnetic_order": "none"}, "notes_on_the_results": {"notes": ["Without the coupling, neither edge is a threefold level that lies clear of the other bands, so no split-off energy is given.", "Spins at the valence edge: the band's two branches lie within 1 meV of each other. The edge lies 0.056 Å⁻¹ from the zone-boundary point k = (0, 0.5, 0), where time reversal makes them meet, and 3.6 meV higher than the band there. That is more than the splitting, so the edge has been moved by something else, and no linear coefficient describes it.", "Spins at the conduction edge: the band's two branches lie within 1 meV of each other. Near the zone-boundary point k = (0.5, 0, 0) they have no splitting that is linear in k, or one with a coefficient under 0.05 eV Å.", "The remaining notes are on the crystal's structure and ground state.", "Its volume ends 7% smaller than in the measured structure from which it began. The calculation leaves out thermal and zero-point expansion."]}, "run_times": {"this_property": ["r²SCAN single point, 2 runs (70 atoms): 18 s (18 k-points) and 54 s (60 k-points) on 16 vCPUs (Intel Xeon).", "r²SCAN single point with band energies, 3 runs (70 atoms, 18 k-points): from 33 s (bands at 10 k-points) to 85 s (bands at 56 k-points) on 16 vCPUs (Intel Xeon), summing to 2.5 min.", "r²SCAN+SOC single point with band energies (70 atoms, 18 k-points, with a search for the band edges over many further k-points): 7.8 min on 16 vCPUs (Intel Xeon).", "Together these used 3.1 vCPU-hours."]}}